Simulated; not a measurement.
{"formula": "BiNi9TeS8", "space_group": "P4/mmm", "property": "vacancy", "of": {"defect": "Te vacancy", "charge": 0}, "method": {"name": "r²SCAN supercell, relaxed in a fixed cell", "program": "dft", "known_error": "In 25 pure metals the vacancy's energy was 0.3 eV from the measured one on average and up to 1.1 eV off; no alloy or metallic compound was checked, and of magnetic compounds only two oxides, whose O vacancies were 0.3 and 0.9 eV too high."}, "notes": ["It is in an antiferromagnetic supercell of 76 atoms that repeats every 10.8 Å.", "In the compound the chemical potential of Te is at most its element's, and wherever it is lower, the vacancy costs less by as much.", "The values leave out spin–orbit coupling."], "caution": "The crystal's structure or ground state is in some doubt; see the notes after the results.", "values": {"formation_energy_with_its_atom_put_in_its_element_eV": 1.0, "the_same_with_no_atom_moved_eV": 1.32, "element_as": "trigonal Te (space group P3_121)", "change_of_net_moment_muB": 0.0}, "structure": {"cell": {"a": 7.277, "c": 5.411}, "sites": [["Bi", "1a", 0, 0, 0], ["Ni", "1b", 0, 0, 0.5], ["Ni", "8t", 0.1779, 0.5, 0.2506], ["Te", "1d", 0.5, 0.5, 0.5], ["S", "4j", 0.2711, 0.2711, 0], ["S", "4m", 0.3136, 0, 0.5]], "relaxed_in": "r²SCAN", "starting_structure": "a calculated one from the Materials Project"}, "ground_state": {"method": "r²SCAN", "program": "dft", "energy_above_hull_meV_per_atom": 42, "magnetic_order": "antiferromagnetic", "kind_of_order_is_decided_in_this_method": false}, "notes_on_the_results": {"notes": ["Relaxing moves the nearest atoms: 8 Ni by 0.07 Å outwards.", "A learned potential (PET-OMat) gave DFT its first guess, and found no other low minimum by pushing the atoms around this vacancy.", "The remaining notes are on the crystal's structure and ground state.", "The magnetic order is undecided, since the lowest states are too close to rank with confidence. DFT often gives a metal weak moments that the real one lacks, so this one's may not be real."]}, "run_times": {"this_property": ["The learned potential PET-OMat, relaxations of a supercell with a vacancy (75 atoms, 1 defect position): 35 s on 16 vCPUs (AMD EPYC).", "r²SCAN relaxation in a fixed cell, 2 runs (3×3×3 k-mesh, spin-polarised): 65 s (75 atoms, 4 steps) and 3.7 min (76 atoms, 5 steps) on 16 vCPUs.", "r²SCAN single point, 3 runs (spin-polarised): from 47 s (75 atoms, 3×3×3 k-mesh) to 3.0 min (75 atoms, 160 k-points) on 16 vCPUs, summing to 5.5 min.", "r²SCAN single point (19 atoms, 108 k-points, spin-polarised): 82 s on 4 vCPUs (Intel Xeon).", "Together these used 3.0 vCPU-hours.", "Its runs, timed or not, include those on the perfect crystal, but not any shared ones behind its element's energy."]}}